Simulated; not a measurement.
{"formula": "Sc3Zn4Al2", "space_group": "C2/m", "property": "orbital make-up of the electronic states", "method": {"name": "r²SCAN, with Löwdin's projections of the states", "program": "our DFT code", "known_error": "In our tests on 61 crystals, our DFT code and VASP agreed within 0.05 eV on a centre and 1 point on a share nine times in ten, but another choice of orbitals often changes a share by 10 to 60% of itself, and typically moves a centre by 0.1 eV, or by 0.3 for an early metal's d and 0.7 for a metal's p."}, "notes": ["Our DFT code projects the states on free atoms' orbitals, made orthogonal by Löwdin's method, and our own script averages over energy, so counts and shares are approximate.", "A shell's centre is the mean energy of the middle 80% of its filled states, over all its element's atoms, and its marks are the means around their 10% and 90% points. Its count includes its share of the bonds, so a formally empty shell has one too.", "In our tests against measurement (in arXiv:1505.05245 and arXiv:2007.11150), r²SCAN put the d states of Zn and Cd 1.6 to 3.2 eV too high.", "Energies are from the Fermi level, and states are counted down to −17 eV. A shell may have gaps between its marks, so its centre is a mean and needn't be a level. Weight in a distant band can pull a mark far out, and the centre too.", "Densities of states are of both spins, and are converged to about 5%, except beside narrow peaks and in dips. Those at the Fermi level are averaged over about 0.1 eV, so beside a steep edge they take in its tail.", "The rest of the states lies in shells that aren't named, such as most elements' outer s, or in no orbital, as between the atoms. Most metals' empty p shells aren't projected on, so their neighbours' counts and shares take in part of that weight.", "The d shell of Sc is wide enough to take in part of the neighbours' states, so its weight in the filled states and at the Fermi level can be too high."], "caution": "The crystal's structure or ground state is in some doubt; see the notes after the results.", "structure": {"cell": {"a": 9.904, "b": 4.348, "c": 8.2, "beta": 116.53}, "sites": [["Sc", "2a", 0, 0, 0], ["Sc", "4i", 0.3348, 0, 0.3289], ["Zn", "4i", 0.0711, 0, 0.4069], ["Zn", "4i", 0.2909, 0, 0.9604], ["Al", "4i", 0.3877, 0, 0.7221]], "relaxed_in": "r²SCAN", "starting_structure": "a calculated one from the Alexandria database"}, "values": {"filled_shells": {"Sc 3d": {"electrons_per_atom": 2.1, "centre_eV": -1.65, "lower_mark_eV": -5.2, "upper_mark_eV": -0.2}, "Zn 3d": {"electrons_per_atom": 9.9, "centre_eV": -7.42, "lower_mark_eV": -7.8, "upper_mark_eV": -7.0}, "Al 3p": {"electrons_per_atom": 3.2, "centre_eV": -2.55, "lower_mark_eV": -6.3, "upper_mark_eV": -0.8}}, "states_at_the_fermi_level_per_eV_per_atom": 0.54, "mean_states_per_eV_per_atom_in_ranges_from_the_fermi_level": {"−1.5 to 0 eV": 0.57, "−0.3 to 0 eV": 0.55, "0 to 0.3 eV": 0.55, "0 to 1.5 eV": 0.45}, "shares_at_the_fermi_level_percent": {"Sc 3d": 67, "Al 3p": 11, "Zn 3d": 1, "the rest": 21}, "states_at_the_fermi_level_per_eV_per_atom_of_its_element": {"Sc 3d": 1.09, "Zn 3d": 0.016, "Al 3p": 0.26}}, "ground_state": {"method": "r²SCAN", "program": "our DFT code", "energy_above_hull_meV_per_atom": 6, "magnetic_order": "ferromagnetic", "kind_of_order_is_decided_in_this_method": false}, "notes_on_the_results": {"notes": ["Within 1.5 eV of the Fermi level the density of states, per eV and atom and averaged over about 0.1 eV, is highest (0.76) at −1.25 eV. It stays above half of that from −1.98 to +0.97 eV, which reaches beyond those 1.5 eV. Within 1.5 eV of the Fermi level it is lowest (0.32) at +1.20 eV.", "The remaining notes are on the crystal's structure and ground state.", "The magnetic order is undecided, since the lowest states are too close to rank with confidence. DFT often gives a metal weak moments that the real one lacks, so this one's may not be real."]}, "run_times": {"this_property": ["Our DFT code, r²SCAN single point with density of states (9 atoms, 10×10×10 k-mesh, 17×17×17 k-mesh for the density of states, spin-polarised): 2.4 min on 16 vCPUs (AMD EPYC)."]}}